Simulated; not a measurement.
{"formula": "NaPO3NH3", "space_group": "P6_3", "property": "point defect", "of": {"defect": "Mg on Na's site"}, "method": {"name": "r²SCAN supercell at one k-point, searched from several starting structures in PBEsol, corrected for its size, and set against HSE06's band edges", "program": "VASP 6.6.1, with our DFT code for the band edges and the permittivity, and pydefect 0.10.1 for the correction"}, "notes": ["Charges from +1 to −1 were calculated, in a supercell of 108 atoms whose images lie 9.9 Å apart. There, at one mean-value k-point, away from Γ, VASP relaxed eleven defect structures with PBEsol, and then, with r²SCAN, the best at each charge that the defect held. A relaxation stops, often at its first step in the second functional, once it is predicted to gain under 4 meV more in the first or 8 meV in the second, and that gain is counted. One that runs out of steps may have up to 50 meV left. The size correction (after Kumagai and Oba) uses a static permittivity of 4.4 to 5.6 by axis.", "The remaining notes are on the crystal's structure and ground state.", "The gap in r²SCAN is typically 20 to 30% too narrow, by our tests."], "caution": "Some of these results are doubtful; see the notes after them.", "structure": {"cell": {"a": 5.743, "c": 5.995}, "sites": [["Na", "2a", 0, 0, 0], ["P", "2b", "1/3", "2/3", 0.1901], ["O", "6c", 0.1495, 0.3739, 0.2485], ["N", "2b", "1/3", "2/3", 0.8923], ["H", "6c", 0.1549, 0.6473, 0.8314]], "relaxed_in": "r²SCAN", "starting_structure": "a calculated one from the Materials Project"}, "values": {"host_band_gap_eV": 7.06, "stable_charges": [1, 0], "further_charges_may_be_stable": true, "transition_levels": [{"charges": "+1/0", "above_valence_band_eV": null, "below_conduction_band_eV": null}], "formation_energy_with_fermi_level_at_valence_band_top_eV": {"+1": -2.67, "0": null, "-1": 11.68}, "formation_energy_with_fermi_level_in_mid_gap_eV": 0.86, "growth_for_these_energies": {"chemical_potentials_from_elements_at_0_K_eV": {"Mg": -3.83, "Na": -2.17}, "in_equilibrium_with": ["N₂ gas at 1000 K and 1 bar", "solid NaPO₃ from the Materials Project", "solid P₁₅H (structure by analogy)", "solid Na₃Mg₂P₅O₁₆ from the Materials Project", "solid Na₂Mg₂P₃O₉N from the Materials Project"]}}, "ground_state": {"method": "r²SCAN", "program": "our DFT code", "energy_above_hull_meV_per_atom": 0, "magnetic_order": "none"}, "notes_on_the_results": {"notes": ["Aligned by the mean electrostatic potential, HSE06's valence-band top lies 0.81 eV below r²SCAN's, and its conduction-band bottom 0.35 eV above r²SCAN's, whose gap is 5.90 eV with the supercell's settings. Unless it is said below, a deep level stays put while those edges move, so its depth changes by that edge's shift.", "The level (+1/0) isn't settled: at a charge of 0, the search for a trapped electron found only one that has at most a quarter of its orbital on any one atom, and whose depth this method can't give. It isn't known whether the defect can turn negative.", "At a charge of +1, it has 6 O at 2.13 to 2.21 Å and 3 H at 2.90 Å, where Na had 6 O at 2.40 Å and 3 H at 2.78 Å.", "At a charge of −1 it or the atoms near it can rearrange, but the best such structure that was found misses being stable by 0.48 eV where it comes nearest: it has 3 O at 2.16 to 2.28 Å and 3 H at 2.69 to 2.79 Å, where Na had 6 O at 2.40 Å and 3 H at 2.78 Å (of which 3 O are now 2.69 to 3.23 Å away), and lies 0.3 Å off the site.", "By these energies the crystal can't form from H₂, N₂ and O₂ at 1000 K and 1 bar (−0.71 eV for H, −1.03 eV for N and −1.10 eV for O), so the growth that needs the least of those gases is taken, whether or not it is the best.", "These further numbers aren't settled. At a charge of 0 the search for a trapped electron found one that is bound by 0.09 eV, but only 18% of it lies on its leading atom. The distortion that traps the electron costs 1.56 eV, so that its light would peak at 5.42 eV.", "These numbers aren't settled, and are only for information. With the Fermi level at the valence-band top, the formation energy came out at 4.14 eV or less at a charge of 0. A bound isn't a run's energy, but that of the next charge with a weakly bound carrier added.", "With the Fermi level less than 2.67 eV above the valence-band top its energy is below zero, so it would form until it had pushed the Fermi level back.", "Only the nearest neighbours are listed, so longer bonds may be left out. HSE06 often makes so wide a gap too narrow, by a few tenths of an eV or, in the widest, by over 2 eV, so levels may lie further from one edge or both than is given, and one just inside the true gap may be missed. The edges' error also passes into the formation energies of charged states, and of those with a shallow or localised carrier."], "on_the_method": {"known_error": "Twenty donors' levels were 0.15 eV from measured ones on average, but the seven deeper than 0.1 eV were 0.4 off and the worst 1.4; formation energies were 0.5 eV off for Schottky and Frenkel pairs, nearly all in halides, and a like calculation of neutral oxygen vacancies was 0.8 eV off."}}, "run_times": {"this_property": ["Our DFT code, r²SCAN single point (18 atoms, 4×4×4 k-mesh): 7 s on 4 vCPUs (AMD EPYC).", "Our DFT code, HSE06 single point (18 atoms, 4×4×4 k-mesh): 22 s on 16 vCPUs (AMD EPYC).", "Our DFT code, r²SCAN single point with band energies (18 atoms, 5×5×5 k-mesh, bands at 4 k-points): 12 s on 4 vCPUs (AMD EPYC).", "Our DFT code, r²SCAN DFPT Γ-point phonons, permittivity and Born charges with their ground state (18 atoms, 4×4×4 k-mesh, further k-points of its own for the field's response): 21 s on 16 vCPUs (AMD EPYC).", "pydefect, finite-size charge corrections, 13 runs: 2 to 4 s each on 4 vCPUs (AMD EPYC), summing to 42 s.", "Its runs, timed or not, include those on the perfect crystal, and any on an element, but not those behind its hull of competing phases."]}}